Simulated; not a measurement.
{"formula": "CsFeAsF6", "space_group": "C2", "property": "refractive index and optical absorption", "method": {"name": "r²SCAN+U by independent particles, moved to HSE06's gap, without excitons, local fields, phonons or spin–orbit coupling", "program": "dft", "known_error": "We have no test on magnets, and in our tests on 54 other crystals with direct gaps over 1.2 eV, it missed the refractive index measured below the gap by 3% on average."}, "notes": ["In a magnet one shift for all transitions is crude, and those within an ion's own shell, which colour many such crystals, are missing.", "The onsets share the error of HSE06's gap. In our tests on 44 magnetic insulators of 3d metals, HSE06 missed the measured gap, mostly an edge of absorption, by 0.7 eV on average, and was usually too wide.", "Coordinates of k are in the reciprocal axes of the conventional cell.", "The remaining notes are on the crystal's structure and ground state.", "In our tests on five chlorides and bromides, the gap in r²SCAN with a U was up to 1.5 eV too narrow. We have tested no fluoride, whose gap may be several eV too narrow.", "r²SCAN+U can choose the wrong magnetic order, or give one to a crystal that really has none."], "caution": "The crystal's structure or ground state is in some doubt; see the notes after the results.", "structure": {"cell": {"a": 6.129, "b": 8.924, "c": 6.25, "beta": 91.88}, "sites": [["Cs", "2a", 0, 0, 0], ["Fe", "2b", 0, 0.686, 0.5], ["As", "2b", 0, 0.3209, 0.5], ["F", "4c", 0.1101, 0.4714, 0.6657], ["F", "4c", 0.2305, 0.8376, 0.6632], ["F", "4c", 0.2074, 0.6978, 0.2777]], "relaxed_in": "r²SCAN+U (U = 2.5 eV on Fe)", "starting_structure": "a calculated one from the Alexandria database"}, "values": {"refractive_index_at_long_wavelengths": 1.53, "electronic_permittivity": 2.34, "refractive_index_at_589_nm": 1.55, "refractive_index_at_589_nm_by_polarisation": {"along b": 1.51, "at 16° from c": 1.54, "at 14° from a": 1.59}, "birefringence_at_long_wavelengths": 0.073, "birefringence_at_589_nm": 0.079, "abbe_number": 43, "onset_of_direct_absorption_at_1_per_μm_eV": 5.51, "onset_above_band_gap_eV": 1.43, "onset_of_direct_absorption_at_10_per_μm_eV": 6.08, "direct_absorption_at_589_nm_per_μm": 0, "efficiency_of_an_ideal_solar_cell_0.5_μm_thick_by_direct_absorption_percent": 0.0}, "ground_state": {"method": "r²SCAN+U", "program": "dft", "energy_above_hull_meV_per_atom": 118, "magnetic_order": "ferromagnetic", "kind_of_order_is_decided_in_this_method": false}, "notes_on_the_results": {"notes": ["Every transition is moved up by 0.56 eV, which makes the least direct gap 4.11 eV, as in HSE06. The band gap in HSE06 is 4.07 eV, and without a phonon or the flip of a spin nothing is absorbed between the two.", "The transition across r²SCAN+U's least direct gap, at the zone-boundary point k = (0, 0, 0.5), is forbidden or nearly so: its Kane energy 2|p|²/m is under 0.01 eV. The first transition at that point whose mean Kane energy is 1 eV or more lies 1.78 eV higher.", "Direct absorption that is under 1 per μm, but can still matter in a thick piece, begins at the least direct gap of 4.11 eV.", "Some polarisation reaches 1 per μm at 5.46 eV, and at 5.96 eV all of them do, a spread of 0.50 eV. The first polarisation lies at 28° from a and the last along b, 90° apart.", "Up to 11 eV, the mean ε₂, smoothed by 0.1 eV, has peaks of 1.9 at 6.5 eV, 2.4 at 7.9 eV and 1.8 at 9.8 eV.", "The remaining notes are on the crystal's structure and ground state.", "The magnetic order is undecided, since the lowest states are too close to rank with confidence."]}, "run_times": {"this_property": ["HSE06 single point with band energies (9 atoms, 45 k-points, bands at 5 k-points, spin-polarised): 33 s on 16 vCPUs (Intel Xeon).", "r²SCAN+U single point with independent-particle optics (9 atoms, 216 k-points, 82 bands, k·p interpolation between the k-points, spin-polarised): 2.2 min on 16 vCPUs (Intel Xeon).", "r²SCAN+U single point with independent-particle optics (9 atoms, 216 k-points, 1 k-point for the optics, 24 empty bands, spin-polarised): 40 s on 16 vCPUs (Intel Xeon).", "Together these used 55 vCPU-minutes."]}}